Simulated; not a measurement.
{"formula": "LiAgPbCl6", "space_group": "P-31c", "property": "orbital make-up of the electronic states", "method": {"name": "r²SCAN+rVV10, with Löwdin's projections of the states", "program": "our DFT code", "known_error": "In our tests on 61 crystals, our DFT code and VASP agreed within 0.05 eV on a centre and 1 point on a share nine times in ten, but another choice of orbitals often changes a share by 10 to 60% of itself, and typically moves a centre by 0.1 eV, or by 0.3 for an early metal's d and 0.7 for a metal's p."}, "notes": ["Our DFT code projects the states on free atoms' orbitals, made orthogonal by Löwdin's method, and our own script averages over energy, so counts and shares are approximate.", "A shell's centre is the mean energy of the middle 80% of its filled states, over all its element's atoms, and its marks are the means around their 10% and 90% points. Its count includes its share of the bonds, so a formally empty shell has one too.", "Energies are from the valence-band top, and states are counted down to −12 eV, or −17 for Pb 6s, Pb 6p and Cl 3p. A shell may have gaps between its marks, so its centre is a mean and needn't be a level. Weight in a distant band can pull a mark far out, and the centre too.", "The shares of the highest filled and the lowest empty state are means over any states that are degenerate with them. Those within 0.3 eV can differ, since a flatter band nearby can outweigh that state.", "The rest of the states lies in shells that aren't named, such as most elements' outer s, or in no orbital, as between the atoms. Most metals' empty p shells aren't projected on, so their neighbours' counts and shares take in part of that weight.", "These states are calculated without spin–orbit coupling, which would split Pb 6p.", "The remaining notes are on the crystal's structure and ground state.", "r²SCAN+rVV10 puts Cu's and Ag's filled d levels too high, so such a compound's gap is typically 1 to 2 eV too narrow, and can close."], "values": {"filled_shells": {"Ag 4d": {"electrons_per_atom": 9.8, "centre_eV": -1.84, "lower_mark_eV": -3.4, "upper_mark_eV": -0.3}, "Pb 6s": {"electrons_per_atom": 1.4, "centre_eV": -8.39, "lower_mark_eV": -14.6, "upper_mark_eV": -6.1}, "Pb 6p": {"electrons_per_atom": 1.6, "centre_eV": null, "lower_mark_eV": null, "upper_mark_eV": -2.6}, "Cl 3p": {"electrons_per_atom": 5.5, "centre_eV": -2.3, "lower_mark_eV": -4.1, "upper_mark_eV": -0.9}}, "shares_within_0.3_eV_of_the_valence_band_top_percent": {"Cl 3p": 51, "Ag 4d": 46, "Pb 6s": 1, "Pb 6p": 1, "the rest": 2}, "shares_within_0.3_eV_of_the_conduction_band_bottom_percent": {"Cl 3p": 59, "Pb 6s": 29, "Ag 4d": 1, "the rest": 11}, "shares_of_the_highest_filled_state_percent": {"Cl 3p": 53, "Ag 4d": 46, "the rest": 1}, "shares_of_the_lowest_empty_state_percent": {"Cl 3p": 52, "Pb 6s": 29, "Ag 4d": 1, "the rest": 18}}, "structure": {"cell": {"a": 6.418, "c": 11.894}, "sites": [["Li", "2c", "1/3", "2/3", 0.25], ["Ag", "2b", 0, 0, 0], ["Pb", "2d", "2/3", "1/3", 0.25], ["Cl", "12i", 0.0026, 0.3476, 0.1275]], "relaxed_in": "r²SCAN+rVV10", "starting_structure": "a calculated one from the Alexandria database"}, "ground_state": {"method": "r²SCAN+rVV10", "program": "our DFT code", "energy_above_hull_meV_per_atom": 38, "magnetic_order": "none"}, "notes_on_the_results": {"notes": ["Part of Pb 6p lies far down, among the s bands, which pull its lower mark down to −14.7 eV, and can pull its centre too, which comes out at −7.05 eV, so neither is given as a value."]}, "run_times": {"this_property": ["Our DFT code, r²SCAN+rVV10 single point with density of states (18 atoms, 108 k-points, 500-point k-mesh for the density of states): 24 s on 16 vCPUs (AMD EPYC)."]}}